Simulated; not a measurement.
{"formula": "CaFe2O4", "space_group": "Cmcm", "property": "electric field gradients and quadrupole couplings", "method": {"name": "r²SCAN+U (U = 2.5 eV on Fe)", "program": "dft", "known_error": "In our tests on 74 crystals, none a known magnet or with a U, 83 quadrupole couplings lay typically 10% from the measured ones, but small ones can be far off, and in four salts with nearly degenerate d orbitals Fe's Mössbauer splittings were mostly 1.6 to 3 times too large."}, "notes": ["The gradients are for atoms at rest. Vzz is the tensor's principal value of largest size. A coupling is the size of eQVzz/h, for the isotope's tabulated quadrupole moment Q (Stone, IAEA, INDC(NDS)-0833, 2021). A site's number counts its element's sites in the structure's order.", "The gradients are those of the magnetic state, whose order, uneven filling of the orbitals or slight distortion can give a site a gradient or an asymmetry that the structure's symmetry forbids. Where it makes a site's atoms differ, the largest is given. An NQR line leaves out the hyperfine field of that order, which would split it.", "The remaining notes are on the crystal's structure and ground state.", "In our tests on oxides, the gap in r²SCAN with a U missed measured ones by 0.5 eV on average, and was about as often too wide as too narrow.", "r²SCAN+U can choose the wrong magnetic order, or give one to a crystal that really has none."], "caution": "The crystal's structure or ground state is in some doubt; see the notes after the results.", "values": {"sites": {"Ca": {"Vzz_1e21_V_per_m2": 2.48, "asymmetry": 0.07, "isotope": "43Ca", "quadrupole_coupling_size_MHz": 2.45, "highest_NQR_line_MHz": 0.524}, "Fe": {"Vzz_1e21_V_per_m2": -6.36, "asymmetry": 0.43}, "O1": {"Vzz_1e21_V_per_m2": -6.05, "asymmetry": 0.4, "Vzz_axis": "at 88° to its shortest bond (to Fe)", "isotope": "17O", "quadrupole_coupling_size_MHz": 3.74, "highest_NQR_line_MHz": 1.09}, "O2": {"Vzz_1e21_V_per_m2": 5.05, "asymmetry": 0.73, "Vzz_axis": "along c", "isotope": "17O", "quadrupole_coupling_size_MHz": 3.13, "highest_NQR_line_MHz": 0.865}, "O3": {"Vzz_1e21_V_per_m2": -2.83, "asymmetry": 0.15, "Vzz_axis": "at 80° to its shortest bond (to Fe)", "isotope": "17O", "quadrupole_coupling_size_MHz": 1.75, "highest_NQR_line_MHz": 0.523}}}, "structure": {"cell": {"a": 3.035, "b": 9.882, "c": 10.001}, "sites": [["Ca", "4c", 0, 0.1116, 0.25], ["Fe", "8f", 0, 0.3653, 0.0719], ["O", "4a", 0, 0, 0], ["O", "4c", 0, 0.439, 0.25], ["O", "8f", 0, 0.2678, 0.6075]], "relaxed_in": "r²SCAN+U (U = 2.5 eV on Fe)", "starting_structure": "a calculated one from the Materials Project"}, "ground_state": {"method": "r²SCAN+U", "program": "dft", "energy_above_hull_meV_per_atom": 21, "magnetic_order": "antiferromagnetic"}, "notes_on_the_results": {"notes": ["By Löwdin's projections, O1's p orbital along the axis of Vzz holds 1.80 electrons, and the two across it 1.70 each on average; O2's p orbital along the axis of Vzz holds 1.66 electrons, and the two across it 1.74 each on average; O3's p orbital along the axis of Vzz holds 1.75 electrons, and the two across it 1.71 each on average. These counts move charge from anions to cations, so they compare only between sites with like neighbours, and to about 0.03 electron. In our tests an imbalance of under 0.2 electron followed the gradient poorly.", "The remaining notes are on the crystal's structure and ground state.", "The crystal lies 21 meV per atom above another structure of this formula, one from the Materials Project in space group Pnma.", "In its magnetic order, a distortion shifts atoms by up to 0.02 Å, which is averaged out in the structure that is given."]}, "run_times": {"this_property": ["r²SCAN+U single point with electric field gradients (28 atoms, 126 k-points, spin-polarised): 39 s on 16 vCPUs (AMD EPYC).", "r²SCAN+U single point (28 atoms, 126 k-points, spin-polarised): 56 s on 16 vCPUs (AMD EPYC).", "Together these used 25 vCPU-minutes."]}}